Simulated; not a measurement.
{"formula": "Ba2Ca3Ga2", "space_group": "C2/m", "property": "Bader charges", "method": {"name": "r²SCAN, with Bader's analysis of the density", "program": "our DFT code", "known_error": "In our tests on over 100 crystals, our DFT code's and VASP's mean charges of an element differed by 0.01 e in the median, and by about 0.3 e at most, in perchlorates, where our DFT code's match a calculation with all the electrons."}, "notes": ["Sites are numbered by element in the order of the structure's list, and are given only where an element's atoms differ by 0.05 e or more.", "A Bader charge is not an oxidation state: in a salt it's usually smaller, and in an alloy it also counts how the atoms share the space.", "Our own script averages the atoms' charges, and gives any maximum of the density on a bond between two like atoms of a non-metal or metalloid to those atoms."], "caution": "Some of these results are doubtful; see the notes after them.", "structure": {"cell": {"a": 12.312, "b": 5.194, "c": 8.705, "beta": 110.38}, "sites": [["Ba", "4i", 0.3595, 0, 0.1991], ["Ca", "2a", 0, 0, 0], ["Ca", "4i", 0.141, 0, 0.4361], ["Ga", "4i", 0.3484, 0, 0.7821]], "relaxed_in": "r²SCAN", "starting_structure": "a calculated one from the Alexandria database"}, "values": {"mean_charges_e": null}, "ground_state": {"method": "r²SCAN", "program": "our DFT code", "energy_above_hull_meV_per_atom": 57, "magnetic_order": "antiferromagnetic"}, "notes_on_the_results": {"notes": ["A run for this analysis departs from the ground state's: a moment differs by 0.16 μB. So one of the two isn't converged, or they are in different states. For that reason its figures, which follow, don't count as the crystal's values.", "Bader charges, in e, as each element's mean: Ba +0.96, Ca +0.99 and Ga −2.45.", "Where an element's atoms differ, their charges by site are: Ca1 +1.11 and Ca2 +0.93.", "The atoms' regions have mean volumes, in Å³, of: Ba 36.3, Ca 24.4 and Ga 57.5.", "The remaining notes are on the crystal's structure and ground state.", "DFT often gives a metal weak moments that the real one lacks, so this one's may not be real."]}, "run_times": {"this_property": ["Our DFT code, r²SCAN single point with Bader charges, 2 runs (7 atoms, 400 k-points, spin-polarised): 3.1 to 3.5 min each on 16 vCPUs (AMD EPYC)."]}}